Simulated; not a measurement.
{"formula": "Sn3GeO8", "space_group": "Immm", "property": "point defect", "of": {"defect": "Al on Sn's site", "site": ["Sn", "4f", 0.2494, 0.5, 0]}, "method": {"name": "HSE06 supercell at one k-point, with the atoms relaxed from where r²SCAN left them after a search in PBEsol, and corrected for its size, with r²SCAN's changes of energy in a larger supercell of 252 atoms", "program": "VASP 6.6.1, with our DFT code for the band gap and the permittivities, and pydefect 0.10.1 for the correction", "known_error": "Only two deep acceptors' levels were checked, which were 0.06 and 0.13 eV deeper than measured; it binds localised holes less deeply than our study in r²SCAN, by up to 2 eV in the widest gaps; those tests had no larger supercell and no relaxation in the hybrid."}, "notes": ["This Al has no valence electron left to give once the defect's charge is −1, so at +1 the further holes are on the host's atoms, some of which may have formed a new bond. Only the nearest neighbours are listed, so longer bonds may be left out. An element's sites are numbered in the order in which the structure lists them.", "The remaining notes are on the crystal's structure and ground state.", "The gap of an oxide of Zn, Cd, In or tetravalent Sn in r²SCAN is often half the real one."], "caution": "Some of these results are doubtful; see the notes after them.", "structure": {"cell": {"a": 6.239, "b": 6.609, "c": 6.627}, "sites": [["Sn", "2a", 0, 0, 0], ["Sn", "4f", 0.2494, 0.5, 0], ["Ge", "2b", 0, 0.5, 0.5], ["O", "4g", 0, 0.3028, 0], ["O", "4h", 0, 0.2028, 0.5], ["O", "8m", 0.2675, 0, 0.1874]], "relaxed_in": "r²SCAN", "starting_structure": "an ordered model of a disordered alloy, made by putting other elements into a structure from the Materials Project or the Crystallography Open Database and relaxing it with the learned potential PET-OMat"}, "values": {"host_band_gap_eV": 2.89, "stable_charges": [1, -1], "further_charges_may_be_stable": true, "transition_levels": [{"charges": "+1/-1", "above_valence_band_eV": 0.79, "below_conduction_band_eV": 2.1}]}, "ground_state": {"method": "r²SCAN", "program": "our DFT code", "energy_above_hull_meV_per_atom": 35, "magnetic_order": "none"}, "notes_on_the_results": {"notes": ["Charges from +1 to −1 were calculated, in a supercell of 96 atoms whose images lie 11.2 Å apart. There, at one mean-value k-point, away from Γ, VASP relaxed 25 defect structures with PBEsol, and then, with r²SCAN, the best at each charge that the defect held. A relaxation stops, often at its first step in the second functional, once it is predicted to gain under 4 meV more in the first or 8 meV in the second, and that gain is counted. One that runs out of steps may have up to 50 meV left. The size correction (after Kumagai and Oba) uses a static permittivity of 10.2 to 13.8 by axis. Each of two sites of Sn had its own search through the charges. The numbers here are for the site Sn2, on which the defect costs least in r²SCAN, to within 0.05 eV, at a charge of 0.", "VASP then relaxed the perfect cell and four of the defect's structures in HSE06, on the same lattice. The perfect cell's atoms moved by up to 0.01 Å, which gained 0.01 eV, and the defect's structures were given the same moves beforehand. The valence-band top is the perfect cell's highest level, moved by r²SCAN's step from its k-point to the true top. The gap of 2.89 eV is HSE06's by our DFT code on r²SCAN's structure, plus the 0.02 eV by which relaxing widened it at the cell's k-point. These values leave out spin–orbit coupling, which hardly changes the ground state's gap.", "With r²SCAN, VASP also relaxed the states that are stable or nearly so in a larger supercell, of 252 atoms whose images lie 14.6 Å apart, and corrected them likewise. That changed their energies by −0.03 eV at +1, −0.02 eV at 0 and −0.06 eV at −1. HSE06 wasn't run in that cell, and its energies at those charges are given the same changes.", "As the Fermi level rises through the gap, the defect's charge goes from +1 to −1. (+1/−1) lies 0.79 eV above the valence-band top and 2.10 eV below the conduction-band bottom. It takes more than one electron at once, but there the charge 0 lies 0.05 eV higher, so near that a negative U isn't shown.", "Counting from the valence-band top, the study from r²SCAN's energies, in HSE06's gap of 2.87 eV on r²SCAN's structure, has (+1/0) unsettled at 0.36 eV; (0/−1) at 1.01 eV. That study's energy at a charge of 0 isn't plain r²SCAN's, whose self-interaction tends to spread a carrier. The trapped hole's energy is taken from its orbital, as calculated in the same structure without that carrier.", "At a charge of −1, it has 6 O at 1.90 to 2.02 Å, where Sn had 6 O at 2.03 to 2.08 Å. At a charge of +1, it has 6 O at 1.81 to 2.03 Å, where Sn had 6 O at 2.03 to 2.08 Å, and lies 0.3 Å off the site, and one O atom has moved 1.1 Å off its site.", "The defect's own relaxation in HSE06 gained 0.04 eV at +1, 0.03 eV at 0 and 0.02 eV at −1. With self-interaction taken out, the study in r²SCAN traps a hole 1.01 eV from the valence-band top, at a charge of 0. Methods can differ by half an eV or more on such a carrier, even on one structure.", "The following capture's numbers are only for information, and aren't settled, since one of its two states isn't counted as stable. At a charge of 0 the defect can capture an electron from the conduction-band bottom, which frees 2.16 eV. The atoms then move, by 2.4 amu^½ Å in mass-weighted distance, and give 1.37 eV to phonons, so the emission peaks at 0.78 eV. Of that relaxation, 0.30 eV is the correction for the cell's size, mostly for the ions' polarisation beyond it. The motion and its forces are only those within the cell. By the forces that set off that motion, the phonons' mean energy is 59 meV, and so the Huang–Rhys factor is 23. That makes the band 0.67 eV wide at half its height in the cold, and 0.74 eV at 300 K. The two states' parabolas cross 0.11 eV up, which is the classical barrier to capture without light. Any error in HSE06's gap passes into these energies. This capture is at the level (0/−1), 0.74 eV above the valence-band top and 2.16 eV below the conduction-band bottom. That isn't among the levels above, since the state at a charge of 0 misses being stable by 0.05 eV where it comes nearest. In that state, with one unpaired electron and 81% of the atoms' spin on one O, it has 6 O at 1.87 to 2.14 Å, where Sn had 6 O at 2.03 to 2.08 Å.", "The levels on the other site are only for information, and are from r²SCAN's energies in the first supercell, counted from HSE06's valence-band top. On Sn1 it costs 0.05 eV more in mid-gap, and has (0/−1) at 1.00 eV.", "HSE06 often makes so wide a gap too narrow, by a few tenths of an eV or, in the widest, by over 2 eV, so levels may lie further from one edge or both than is given, and one just inside the true gap may be missed."]}, "run_times": {"this_property": ["Our DFT code, r²SCAN single point (12 atoms, 4×4×4 k-mesh): 4 s on 4 vCPUs (AMD EPYC).", "Our DFT code, HSE06 single point (12 atoms, 4×4×4 k-mesh): 16 s on 16 vCPUs (AMD EPYC).", "Our DFT code, r²SCAN single point with band energies (12 atoms, 5×5×5 k-mesh, bands at 4 k-points): 7 s on 4 vCPUs (AMD EPYC).", "Our DFT code, r²SCAN DFPT Γ-point phonons, permittivity and Born charges with their ground state (12 atoms, 108 k-points, further k-points of its own for the field's response): 29 s on 16 vCPUs (AMD EPYC).", "pydefect, finite-size charge corrections, 44 runs: 2 to 3 s each on 4 vCPUs, summing to 1.7 min.", "Its runs, timed or not, include those on the perfect crystal, and the semilocal search for the defect's structures."]}}